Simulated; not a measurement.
{"formula": "LiYF4", "space_group": "I4_1/a", "property": "sound speeds, the Debye temperature, and rough estimates of the thermal conductivity", "method": {"name": "Christoffel's equation for sound, starting from the crystal as relaxed in MS2", "program": "VASP 6.6.1", "run_in": "MS2", "by_quantity": ["Debye temperature, longitudinal speed of sound, transverse speed of sound: MS2, from the elastic constants"], "in_general": "The elastic constants, from strained cells in the ground state's own method, give the speeds and the Debye temperature. Cahill's model gives the conductivity of a glass, and Slack's formula a rough one for the crystal, with no scattering calculated and the anharmonicity guessed from Poisson's ratio. In our test on 51 measured crystals, with r²SCAN's elastic constants, Slack's was typically off by a factor of 2.6, either way. The ground state's own program gives the stresses. Our own scripts fit the elastic constants to them, and apply the published formulas."}, "structure": {"origin_choice": 2, "cell": {"a": 5.157, "c": 10.736}, "sites": [["Li", "4a", 0, 0.25, 0.125], ["Y", "4b", 0, 0.25, 0.625], ["F", "16f", 0.1639, 0.0305, 0.7943]], "relaxed_in": "MS2", "starting_structure": "a measured one from the Crystallography Open Database"}, "values": {"longitudinal_sound_speed_of_a_polycrystal_in_km/s": 5.73, "shear_sound_speed_of_a_polycrystal_in_km/s": 2.9, "Debye_mean_of_the_sound_speeds_in_km/s": 3.22, "highest_sound_speed_in_any_direction_in_km/s": 6.45, "lowest_sound_speed_in_any_direction_in_km/s": 1.97, "acoustic_impedance_of_a_polycrystal_in_MRayl": 22.9, "Debye_temperature_from_the_elastic_constants_in_K": 420, "least_lattice_thermal_conductivity_at_300_K_by_Cahill's_model_in_W/(m_K)": 1.06, "lattice_thermal_conductivity_at_300_K_by_Slack's_formula_in_W/(m_K)": 2.4}, "notes_on_the_results": {"notes": ["Sound, from the elastic constants by VASP's MS2: in a polycrystal 5.73 km/s lengthwise and 2.90 in shear, from a bulk modulus of 86.6 GPa, a shear modulus of 33.5 GPa and a density of 4.00 g/cm³. Its acoustic impedance is 22.9 MRayl.", "The three waves' speeds in km/s are 5.61, 3.18 and 2.39 along a; 6.45, 3.18 and 3.18 along c. Over all directions they range from 1.97 to 6.45.", "Debye temperature: 420 K, from a mean speed of 3.22 km/s, which is over the single crystal's directions and weights the slowest waves most.", "Cahill's model gives 1.06 W/(m K) at 300 K for the conductivity that its lattice would have as a glass, which is roughly the least that it could have.", "Slack's formula gives 2.4 W/(m K) at 300 K, for 12 atoms in the primitive cell and a Grüneisen parameter of 1.97, which is only guessed from Poisson's ratio, 0.33. No scattering of phonons was calculated."]}, "run_times": {"this_calculation": ["The learned potential PET-OMat, finite-difference Hessian to precondition DFT's relaxation, 5 runs (12 atoms): 9 to 11 s each on 4 vCPUs (Intel Xeon), summing to 51 s.", "VASP, MS2 relaxation in a fixed cell for the elastic constants, 5 runs (12 atoms, 128 k-points): from 2.3 min (2 steps) to 12 min (8 steps) on 16 vCPUs, summing to 32 min.", "Together these used 8.5 vCPU-hours."]}}